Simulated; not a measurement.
{"material": "amorphous Hf₀.₈Al₀.₂O₁.₉ on SiGe₃", "family": "amorphous insulators on silicon, germanium and other cubic channels", "design": {"channel": "SiGe3", "host": "Hf", "guest": "Al", "share": 0.2, "nitrogen": 0}, "what": "one periodic stack of amorphous Hf₀.₈Al₀.₂O₁.₉ and SiGe₃(001), with two interfaces", "formula": "Al8Hf32Ge64O92Si24", "method": "A stack is periodic, with two abrupt interfaces on SiGe₃(001), and has no native oxide, interlayer, hydrogen or fixed charge. The insulator has just enough extra anions to take the electrons of the faces' cut bonds. The channel is an unstrained, ordered cell of eight atoms, and not a random alloy. The insulator was melted and quenched between the faces by the learned potential PET-MAD, with every mass set to 25 u, under restraints that keep the channel whole, its back bonds free of anions, the anions apart and the film unpolarised. Then r²SCAN relaxed it for up to about eight steps at one k-point, with the channel's inner planes held, and lined up the two sides by the potentials at their atoms. The insulator's edges are medians over 6 cells of the glass alone, which PET-MAD quenched and r²SCAN relaxed. They are from PBE0 with 1/ε∞ of exact exchange, in one snapshot of PET-MAD's zero-point and 300 K vibrations. The channel's edges are HSE06's at r²SCAN's lattice, with the valence edge raised as spin–orbit coupling raises r²SCAN's. The code is our DFT code, but for the channel's lattice and spin–orbit shift and the glass's ε∞, which are VASP's.", "check_against_measurements": {"summary": "This method failed its check, against internal photoemission from one group on 12 channels and photoemission from seven groups on silicon. Between channels, a change in the insulator's conduction edge over the channel's valence edge was 0.68 eV off (root mean square), where 0.5 was allowed and predicting no change gives 0.70. A change of insulator was 0.69 eV off for electrons, against 0.64, and 0.87 for holes, against 0.92. Without silica, both were about twice as far off as predicting no change. Against internal photoemission, the conduction edges of insulators other than silica lay 0.5 eV too low on silicon, on average, and 0.5 eV too high on germanium. Barriers for holes were 0.7 eV too high on average, and Al₂O₃'s and HfO₂'s on silicon 0.9 to 2.3 eV too high. Nine of the alloy channels weren't compared, SiGe among them. The channel's gap, which the barrier for electrons subtracts, is unchecked, as are the density, the permittivity and the bonds.", "properties": {}}, "caveats": ["The potential feels no long-range field, and it sets where the ions near the interface end up, and so the interface's dipole. Melting eight pairs again in r²SCAN moved their mean barriers by up to 0.7 eV, and the standard errors leave that out.", "A stack has a gap if r²SCAN gives it over 0.3 eV at its one k-point. The others are averaged in, and the mean is unsound if they are the majority.", "By our own rule, a cell is partly crystallised if its cations' strongest Bragg peak is over half a perfect crystal's. Glassy ones have 0.15 to 0.4 of it, and some lie between.", "The hybrid's gaps of these glasses can miss those of real films by about 2 eV either way. Silica's is 9.9 eV against a measured 8.9 (Afanas'ev and Stesmans, 2000)."], "this_stack": {"electron_barrier_ev": 3.608, "hole_barrier_ev": 1.965, "r2scan_gap_at_one_k_point_ev": 0.371}, "mean_of_all_stacks": {"electron_barrier_ev": 2.418, "hole_barrier_ev": 3.154, "percent_with_a_gap": 100.0}, "partly_crystallised": false, "strongest_bragg_peak_of_the_cations": 0.233, "mean_atom_of_the_channel_faces": {"bonds_to_insulator_anions": 1.812, "bonds_to_insulator_cations": 0.0, "bonds_along_the_face": 0.125, "share_with_under_four_bonds": 0.062}, "largest_force_left_ev_angstrom": 0.103, "quench_ps": 13.8, "structure_from_learned_potential": {"lattice_angstrom": [[11.229, 0.0, 0.0], [0.0, 11.229, 0.0], [0.0, 0.0, 30.262]], "sites_fractional": [["Ge", 0.0145, 0.0084, 0.4613], ["Ge", 0.2422, 0.2149, 0.4699], ["Ge", 0.9842, 0.4711, 0.4612], ["Ge", 0.295, 0.798, 0.4583], ["Ge", 0.4592, 0.9614, 0.4633], ["Ge", 0.7656, 0.27, 0.4604], ["Ge", 0.5129, 0.518, 0.4609], ["Ge", 0.7361, 0.7166, 0.4579], ["Ge", 0.3723, 0.1147, 0.4156], ["Ge", 0.3744, 0.6299, 0.415], ["Ge", 0.8717, 0.1207, 0.4164], ["Ge", 0.876, 0.6099, 0.4124], ["Si", 0.1378, 0.366, 0.4208], ["Si", 0.1327, 0.8782, 0.4145], ["Si", 0.6253, 0.3791, 0.4153], ["Si", 0.6249, 0.8747, 0.42], ["Si", 0.2474, 0.0001, 0.3686], ["Si", 0.2477, 0.4981, 0.3732], ["Si", 0.7453, 0.9972, 0.3727], ["Si", 0.7458, 0.4948, 0.3685], ["Ge", 0.0049, 0.2497, 0.373], ["Ge", 0.0025, 0.7495, 0.3721], ["Ge", 0.4999, 0.2488, 0.3727], ["Ge", 0.5047, 0.7536, 0.3708], ["Ge", 0.1264, 0.1236, 0.3247], ["Ge", 0.3736, 0.3764, 0.3247], ["Ge", 0.1264, 0.6236, 0.3247], ["Ge", 0.3736, 0.8764, 0.3247], ["Ge", 0.6264, 0.1236, 0.3247], ["Ge", 0.8736, 0.3764, 0.3247], ["Ge", 0.6264, 0.6236, 0.3247], ["Ge", 0.8736, 0.8764, 0.3247], ["Ge", 0.0014, 0.9986, 0.2773], ["Ge", 0.2486, 0.2514, 0.2773], ["Ge", 0.0014, 0.4986, 0.2773], ["Ge", 0.2486, 0.7514, 0.2773], ["Ge", 0.5014, 0.9986, 0.2773], ["Ge", 0.7486, 0.2514, 0.2773], ["Ge", 0.5014, 0.4986, 0.2773], ["Ge", 0.7486, 0.7514, 0.2773], ["Ge", 0.3736, 0.1236, 0.2309], ["Ge", 0.3736, 0.6236, 0.2309], ["Ge", 0.8736, 0.1236, 0.2309], ["Ge", 0.8736, 0.6236, 0.2309], ["Si", 0.1264, 0.3764, 0.2309], ["Si", 0.1264, 0.8764, 0.2309], ["Si", 0.6264, 0.3764, 0.2309], ["Si", 0.6264, 0.8764, 0.2309], ["Si", 0.2486, 0.9986, 0.1855], ["Si", 0.2486, 0.4986, 0.1855], ["Si", 0.7486, 0.9986, 0.1855], ["Si", 0.7486, 0.4986, 0.1855], ["Ge", 0.0014, 0.2514, 0.1855], ["Ge", 0.0014, 0.7514, 0.1855], ["Ge", 0.5014, 0.2514, 0.1855], ["Ge", 0.5014, 0.7514, 0.1855], ["Ge", 0.1264, 0.1236, 0.1391], ["Ge", 0.3736, 0.3764, 0.1391], ["Ge", 0.1264, 0.6236, 0.1391], ["Ge", 0.3736, 0.8764, 0.1391], ["Ge", 0.6264, 0.1236, 0.1391], ["Ge", 0.8736, 0.3764, 0.1391], ["Ge", 0.6264, 0.6236, 0.1391], ["Ge", 0.8736, 0.8764, 0.1391], ["Ge", 0.0088, 0.9957, 0.0916], ["Ge", 0.2517, 0.2467, 0.0913], ["Ge", 0.0057, 0.4986, 0.0926], ["Ge", 0.2502, 0.7469, 0.0897], ["Ge", 0.5028, 0.9986, 0.0914], ["Ge", 0.7469, 0.2533, 0.0911], ["Ge", 0.5076, 0.4989, 0.0878], ["Ge", 0.7476, 0.7491, 0.0904], ["Ge", 0.3791, 0.1212, 0.0435], ["Ge", 0.3733, 0.6201, 0.0413], ["Ge", 0.8746, 0.1215, 0.0502], ["Ge", 0.8741, 0.6146, 0.0467], ["Si", 0.1358, 0.3811, 0.0476], ["Si", 0.1317, 0.8741, 0.0425], ["Si", 0.6418, 0.3801, 0.0388], ["Si", 0.6299, 0.8827, 0.0445], ["Si", 0.278, 0.9743, 0.9984], ["Si", 0.285, 0.459, 0.9977], ["Si", 0.7844, 0.9789, 0.0024], ["Si", 0.7962, 0.4817, 0.9909], ["Ge", 0.9881, 0.2682, 0.0087], ["Ge", 0.9822, 0.7561, 0.0021], ["Ge", 0.5068, 0.2507, 0.9947], ["Ge", 0.489, 0.7694, 0.9995], ["Hf", 0.1377, 0.6439, 0.5467], ["Hf", 0.2346, 0.5558, 0.6434], ["Al", 0.1299, 0.1281, 0.9245], ["O", 0.616, 0.5387, 0.8659], ["O", 0.5166, 0.6405, 0.5707], ["O", 0.3008, 0.1686, 0.6273], ["O", 0.6999, 0.9129, 0.7976], ["O", 0.2482, 0.0094, 0.857], ["O", 0.9193, 0.9676, 0.5944], ["O", 0.0148, 0.128, 0.8842], ["O", 0.8976, 0.3805, 0.9794], ["O", 0.0769, 0.5889, 0.6071], ["O", 0.0016, 0.6524, 0.7834], ["Al", 0.0523, 0.9489, 0.5646], ["Hf", 0.1557, 0.6062, 0.8236], ["Al", 0.6388, 0.2106, 0.6993], ["Hf", 0.5923, 0.9519, 0.8544], ["O", 0.5141, 0.079, 0.5982], ["O", 0.2897, 0.5776, 0.5759], ["O", 0.3174, 0.5262, 0.8479], ["Hf", 0.8929, 0.7815, 0.8111], ["O", 0.5712, 0.5674, 0.7817], ["Hf", 0.6406, 0.0885, 0.5499], ["O", 0.8668, 0.1814, 0.7984], ["Hf", 0.6577, 0.6905, 0.8996], ["O", 0.4859, 0.1532, 0.6819], ["O", 0.5669, 0.7645, 0.8504], ["O", 0.8597, 0.4341, 0.7609], ["Hf", 0.5115, 0.5183, 0.719], ["O", 0.0797, 0.8467, 0.6665], ["O", 0.6802, 0.0569, 0.676], ["O", 0.4587, 0.3894, 0.5981], ["O", 0.1573, 0.08, 0.6922], ["O", 0.3992, 0.4036, 0.7721], ["Hf", 0.362, 0.1575, 0.8492], ["Hf", 0.8385, 0.8349, 0.5557], ["Hf", 0.0179, 0.1008, 0.8191], ["O", 0.5958, 0.8518, 0.631], ["O", 0.6999, 0.9278, 0.54], ["O", 0.305, 0.2097, 0.5215], ["O", 0.6513, 0.8294, 0.7214], ["Hf", 0.5782, 0.7609, 0.7791], ["O", 0.2428, 0.4765, 0.9479], ["O", 0.2832, 0.2625, 0.7072], ["O", 0.2584, 0.8955, 0.73], ["O", 0.0374, 0.3611, 0.7025], ["Hf", 0.226, 0.3285, 0.7663], ["O", 0.8232, 0.7266, 0.6082], ["O", 0.0982, 0.4848, 0.8754], ["O", 0.8653, 0.4414, 0.8588], ["O", 0.2345, 0.2811, 0.8297], ["Al", 0.4363, 0.509, 0.5622], ["Hf", 0.2808, 0.913, 0.7982], ["O", 0.3717, 0.8956, 0.5728], ["O", 0.4232, 0.9382, 0.6785], ["O", 0.4407, 0.4634, 0.5066], ["O", 0.0398, 0.7877, 0.5701], ["O", 0.7915, 0.2523, 0.6871], ["O", 0.1461, 0.4866, 0.7717], ["O", 0.0198, 0.6844, 0.9505], ["O", 0.3341, 0.7188, 0.6515], ["O", 0.5276, 0.1211, 0.8278], ["Hf", 0.3308, 0.079, 0.7111], ["O", 0.6728, 0.1382, 0.7519], ["O", 0.3691, 0.4871, 0.6814], ["O", 0.1745, 0.0309, 0.5664], ["O", 0.0742, 0.2211, 0.771], ["O", 0.9108, 0.8677, 0.7532], ["O", 0.0651, 0.1864, 0.9706], ["Hf", 0.252, 0.3921, 0.889], ["Hf", 0.6884, 0.1921, 0.8145], ["O", 0.5608, 0.3549, 0.6955], ["O", 0.921, 0.0769, 0.7151], ["O", 0.327, 0.1049, 0.7773], ["Hf", 0.9099, 0.265, 0.736], ["O", 0.5535, 0.7103, 0.9521], ["O", 0.6865, 0.2012, 0.5018], ["O", 0.4293, 0.3255, 0.8711], ["O", 0.7229, 0.8685, 0.8978], ["O", 0.9212, 0.9472, 0.8388], ["O", 0.1065, 0.9759, 0.7841], ["O", 0.4792, 0.0386, 0.513], ["O", 0.8187, 0.6636, 0.8653], ["O", 0.8813, 0.6426, 0.6892], ["O", 0.0335, 0.7059, 0.8638], ["O", 0.0521, 0.5398, 0.5062], ["O", 0.6158, 0.6086, 0.6791], ["Hf", 0.9922, 0.5398, 0.7302], ["O", 0.2287, 0.7471, 0.5064], ["Hf", 0.7521, 0.5144, 0.8161], ["O", 0.8585, 0.856, 0.994], ["O", 0.4602, 0.8966, 0.7982], ["Hf", 0.7207, 0.7458, 0.6662], ["Al", 0.3614, 0.8026, 0.7006], ["O", 0.9937, 0.1834, 0.6303], ["Hf", 0.1372, 0.2395, 0.6569], ["O", 0.7566, 0.6824, 0.7867], ["Al", 0.5452, 0.0091, 0.6504], ["Hf", 0.8514, 0.0823, 0.642], ["Hf", 0.4067, 0.3168, 0.6525], ["Hf", 0.9377, 0.5579, 0.8975], ["O", 0.4428, 0.707, 0.7349], ["O", 0.8322, 0.8967, 0.6729], ["O", 0.3814, 0.8814, 0.9803], ["O", 0.0056, 0.9144, 0.9244], ["Hf", 0.8585, 0.9923, 0.9018], ["O", 0.8326, 0.7354, 0.502], ["O", 0.2295, 0.0156, 0.9492], ["O", 0.7492, 0.1428, 0.5951], ["O", 0.1077, 0.131, 0.4733], ["O", 0.875, 0.3706, 0.4821], ["O", 0.7747, 0.0544, 0.958], ["Hf", 0.7618, 0.9682, 0.7338], ["Al", 0.3107, 0.9302, 0.9065], ["Hf", 0.9907, 0.7148, 0.6422], ["O", 0.251, 0.217, 0.9075], ["O", 0.2217, 0.3817, 0.6323], ["Hf", 0.0556, 0.9463, 0.719], ["O", 0.6452, 0.3616, 0.8118], ["O", 0.6246, 0.6199, 0.4782], ["Hf", 0.4524, 0.7719, 0.6035], ["O", 0.2383, 0.7965, 0.9062], ["O", 0.9716, 0.9488, 0.5124], ["O", 0.785, 0.5573, 0.9448], ["O", 0.7262, 0.0855, 0.8666], ["O", 0.3951, 0.3678, 0.9977], ["Al", 0.0869, 0.7886, 0.911], ["O", 0.113, 0.6118, 0.688], ["Hf", 0.3397, 0.0762, 0.5684], ["O", 0.4493, 0.9926, 0.8933], ["O", 0.242, 0.7467, 0.8071], ["Hf", 0.4788, 0.4563, 0.8287]]}, "structure_after_r2scan": {"lattice_angstrom": [[11.229, 0.0, 0.0], [0.0, 11.229, 0.0], [0.0, 0.0, 30.262]], "sites_fractional": [["Ge", 0.0108, 0.014, 0.4615], ["Ge", 0.2384, 0.2217, 0.4696], ["Ge", 0.9788, 0.4747, 0.4624], ["Ge", 0.2878, 0.8029, 0.4598], ["Ge", 0.4534, 0.9648, 0.4644], ["Ge", 0.7605, 0.2751, 0.4612], ["Ge", 0.5099, 0.5236, 0.4626], ["Ge", 0.7335, 0.72, 0.4601], ["Ge", 0.3718, 0.1189, 0.4154], ["Ge", 0.3698, 0.6345, 0.4163], ["Ge", 0.8675, 0.125, 0.4167], ["Ge", 0.8735, 0.6149, 0.413], ["Si", 0.1324, 0.3709, 0.4203], ["Si", 0.1284, 0.8808, 0.4147], ["Si", 0.6214, 0.3832, 0.4158], ["Si", 0.6214, 0.8779, 0.4211], ["Si", 0.2467, 0.0016, 0.3695], ["Si", 0.248, 0.4994, 0.3735], ["Si", 0.7444, 0.9973, 0.3731], ["Si", 0.7459, 0.4964, 0.3695], ["Ge", 0.0035, 0.2503, 0.3732], ["Ge", 0.0021, 0.7503, 0.372], ["Ge", 0.5001, 0.2506, 0.3725], ["Ge", 0.5039, 0.7536, 0.3718], ["Ge", 0.1264, 0.1236, 0.3247], ["Ge", 0.3736, 0.3764, 0.3247], ["Ge", 0.1264, 0.6236, 0.3247], ["Ge", 0.3736, 0.8764, 0.3247], ["Ge", 0.6264, 0.1236, 0.3247], ["Ge", 0.8736, 0.3764, 0.3247], ["Ge", 0.6264, 0.6236, 0.3247], ["Ge", 0.8736, 0.8764, 0.3247], ["Ge", 0.0014, 0.9986, 0.2773], ["Ge", 0.2486, 0.2514, 0.2773], ["Ge", 0.0014, 0.4986, 0.2773], ["Ge", 0.2486, 0.7514, 0.2773], ["Ge", 0.5014, 0.9986, 0.2773], ["Ge", 0.7486, 0.2514, 0.2773], ["Ge", 0.5014, 0.4986, 0.2773], ["Ge", 0.7486, 0.7514, 0.2773], ["Ge", 0.3736, 0.1236, 0.2309], ["Ge", 0.3736, 0.6236, 0.2309], ["Ge", 0.8736, 0.1236, 0.2309], ["Ge", 0.8736, 0.6236, 0.2309], ["Si", 0.1264, 0.3764, 0.2309], ["Si", 0.1264, 0.8764, 0.2309], ["Si", 0.6264, 0.3764, 0.2309], ["Si", 0.6264, 0.8764, 0.2309], ["Si", 0.2486, 0.9986, 0.1855], ["Si", 0.2486, 0.4986, 0.1855], ["Si", 0.7486, 0.9986, 0.1855], ["Si", 0.7486, 0.4986, 0.1855], ["Ge", 0.0014, 0.2514, 0.1855], ["Ge", 0.0014, 0.7514, 0.1855], ["Ge", 0.5014, 0.2514, 0.1855], ["Ge", 0.5014, 0.7514, 0.1855], ["Ge", 0.1264, 0.1236, 0.1391], ["Ge", 0.3736, 0.3764, 0.1391], ["Ge", 0.1264, 0.6236, 0.1391], ["Ge", 0.3736, 0.8764, 0.1391], ["Ge", 0.6264, 0.1236, 0.1391], ["Ge", 0.8736, 0.3764, 0.1391], ["Ge", 0.6264, 0.6236, 0.1391], ["Ge", 0.8736, 0.8764, 0.1391], ["Ge", 0.0048, 0.9985, 0.0926], ["Ge", 0.2479, 0.2504, 0.0927], ["Ge", 0.005, 0.4987, 0.0929], ["Ge", 0.2484, 0.7477, 0.0901], ["Ge", 0.5034, 0.9972, 0.0927], ["Ge", 0.747, 0.2536, 0.0929], ["Ge", 0.5018, 0.5016, 0.0891], ["Ge", 0.7464, 0.7505, 0.0912], ["Ge", 0.3662, 0.1114, 0.0469], ["Ge", 0.3685, 0.6187, 0.0408], ["Ge", 0.8713, 0.1231, 0.0507], ["Ge", 0.874, 0.6178, 0.0471], ["Si", 0.1303, 0.3777, 0.0469], ["Si", 0.1268, 0.877, 0.0438], ["Si", 0.6472, 0.3891, 0.0418], ["Si", 0.628, 0.8815, 0.0449], ["Si", 0.2703, 0.9711, 0.9978], ["Si", 0.2733, 0.4611, 0.9978], ["Si", 0.7779, 0.9832, 0.0038], ["Si", 0.7995, 0.4846, 0.992], ["Ge", 0.9869, 0.2616, 0.0083], ["Ge", 0.9781, 0.7634, 0.0033], ["Ge", 0.4862, 0.27, 0.0178], ["Ge", 0.4881, 0.7667, 0.0022], ["Hf", 0.1202, 0.6568, 0.5474], ["Hf", 0.2142, 0.5701, 0.6431], ["Al", 0.1045, 0.1097, 0.921], ["O", 0.5935, 0.5472, 0.8667], ["O", 0.4964, 0.658, 0.5701], ["O", 0.284, 0.182, 0.6283], ["O", 0.6918, 0.9171, 0.7983], ["O", 0.2586, 0.0139, 0.8585], ["O", 0.9036, 0.9825, 0.5946], ["O", 0.9874, 0.149, 0.8808], ["O", 0.8921, 0.3766, 0.9828], ["O", 0.057, 0.6042, 0.6071], ["O", 0.9797, 0.6742, 0.7845], ["Al", 0.0377, 0.9639, 0.5656], ["Hf", 0.1348, 0.6265, 0.8252], ["Al", 0.6144, 0.2241, 0.7009], ["Hf", 0.5749, 0.9597, 0.8552], ["O", 0.4966, 0.0919, 0.5981], ["O", 0.2709, 0.5899, 0.5758], ["O", 0.2927, 0.5421, 0.8499], ["Hf", 0.8623, 0.7992, 0.8104], ["O", 0.5463, 0.5806, 0.7826], ["Hf", 0.625, 0.0994, 0.5501], ["O", 0.8345, 0.1933, 0.7947], ["Hf", 0.6375, 0.7012, 0.8972], ["O", 0.4668, 0.1679, 0.6812], ["O", 0.5531, 0.7722, 0.8481], ["O", 0.8429, 0.451, 0.7611], ["Hf", 0.4873, 0.5325, 0.7198], ["O", 0.0611, 0.8625, 0.6688], ["O", 0.6618, 0.0731, 0.6763], ["O", 0.4425, 0.407, 0.5988], ["O", 0.1373, 0.0982, 0.693], ["O", 0.3718, 0.4236, 0.772], ["Hf", 0.3304, 0.1804, 0.844], ["Hf", 0.8249, 0.8484, 0.5566], ["Hf", 0.9863, 0.1163, 0.817], ["O", 0.5764, 0.8664, 0.6307], ["O", 0.6868, 0.94, 0.5394], ["O", 0.2981, 0.2228, 0.5217], ["O", 0.6311, 0.8476, 0.7208], ["Hf", 0.5608, 0.7717, 0.7773], ["O", 0.224, 0.4771, 0.9492], ["O", 0.2652, 0.2784, 0.7065], ["O", 0.2409, 0.9119, 0.7297], ["O", 0.0302, 0.3759, 0.7052], ["Hf", 0.1951, 0.3531, 0.7621], ["O", 0.8057, 0.7426, 0.6089], ["O", 0.0756, 0.5013, 0.8758], ["O", 0.8442, 0.4542, 0.8577], ["O", 0.2101, 0.3076, 0.8256], ["Al", 0.4188, 0.5248, 0.5625], ["Hf", 0.269, 0.9274, 0.7973], ["O", 0.3491, 0.9102, 0.5722], ["O", 0.4039, 0.9531, 0.6775], ["O", 0.4301, 0.4742, 0.5074], ["O", 0.0262, 0.8038, 0.5714], ["O", 0.7646, 0.2708, 0.6911], ["O", 0.1248, 0.5129, 0.772], ["O", 0.0043, 0.7083, 0.9494], ["O", 0.3142, 0.734, 0.6508], ["O", 0.5032, 0.1295, 0.8362], ["Hf", 0.312, 0.0952, 0.7099], ["O", 0.6336, 0.1436, 0.7535], ["O", 0.3465, 0.503, 0.6817], ["O", 0.1547, 0.0531, 0.5693], ["O", 0.0498, 0.2388, 0.7725], ["O", 0.8942, 0.8878, 0.7538], ["O", 0.0547, 0.176, 0.9694], ["Hf", 0.2239, 0.3997, 0.8878], ["Hf", 0.6587, 0.2034, 0.8143], ["O", 0.5371, 0.3693, 0.6972], ["O", 0.902, 0.093, 0.7151], ["O", 0.3109, 0.1195, 0.7766], ["Hf", 0.8919, 0.2837, 0.7354], ["O", 0.5478, 0.7095, 0.954], ["O", 0.6769, 0.2101, 0.502], ["O", 0.4006, 0.3398, 0.8705], ["O", 0.7165, 0.8767, 0.8964], ["O", 0.9034, 0.9587, 0.8397], ["O", 0.0933, 0.9962, 0.7861], ["O", 0.466, 0.0469, 0.513], ["O", 0.7953, 0.6727, 0.8632], ["O", 0.8613, 0.6633, 0.6906], ["O", 0.012, 0.7264, 0.8649], ["O", 0.0437, 0.545, 0.5073], ["O", 0.5971, 0.6238, 0.6818], ["Hf", 0.9708, 0.563, 0.7322], ["O", 0.2147, 0.7588, 0.5072], ["Hf", 0.7291, 0.5241, 0.815], ["O", 0.86, 0.8672, 0.9942], ["O", 0.4488, 0.9111, 0.7987], ["Hf", 0.7016, 0.7601, 0.6668], ["Al", 0.3419, 0.8181, 0.6996], ["O", 0.9687, 0.2042, 0.6335], ["Hf", 0.1189, 0.2544, 0.6563], ["O", 0.7353, 0.6896, 0.7838], ["Al", 0.5277, 0.0233, 0.6504], ["Hf", 0.8323, 0.0942, 0.6424], ["Hf", 0.3879, 0.3328, 0.6526], ["Hf", 0.9172, 0.5725, 0.8956], ["O", 0.4208, 0.7231, 0.7348], ["O", 0.8124, 0.9125, 0.6731], ["O", 0.3736, 0.8747, 0.9882], ["O", 0.0174, 0.9556, 0.9216], ["Hf", 0.8387, 0.0103, 0.9004], ["O", 0.8289, 0.7423, 0.5041], ["O", 0.2364, 0.0226, 0.9495], ["O", 0.7306, 0.155, 0.5956], ["O", 0.1103, 0.1305, 0.473], ["O", 0.8712, 0.3729, 0.4829], ["O", 0.7625, 0.0601, 0.96], ["Hf", 0.7428, 0.9842, 0.7341], ["Al", 0.3094, 0.9289, 0.9064], ["Hf", 0.9733, 0.7313, 0.6434], ["O", 0.2174, 0.2183, 0.9012], ["O", 0.2032, 0.3963, 0.6316], ["Hf", 0.0392, 0.9644, 0.7207], ["O", 0.6198, 0.3724, 0.8115], ["O", 0.6239, 0.6216, 0.4802], ["Hf", 0.4325, 0.7886, 0.6033], ["O", 0.224, 0.8033, 0.9094], ["O", 0.9614, 0.9609, 0.5126], ["O", 0.7851, 0.5584, 0.9466], ["O", 0.7119, 0.0993, 0.8668], ["O", 0.3854, 0.3676, 0.9931], ["Al", 0.0722, 0.8106, 0.9102], ["O", 0.0916, 0.6262, 0.6878], ["Hf", 0.3225, 0.09, 0.5695], ["O", 0.4598, 0.9521, 0.9031], ["O", 0.2256, 0.7647, 0.8096], ["Hf", 0.4512, 0.4735, 0.829]]}, "definitions": "The barrier for holes is the channel's valence edge less the insulator's, and that for electrons is the insulator's conduction edge less the channel's. By our own rule, the glass's valence edge passes over one filled level for every 20 anions, which in oxides usually puts it 0.2 to 0.7 eV under the highest, and with nitrogen can put it further. Its conduction edge passes over up to as many empty levels that are spread over fewer than ten atoms.", "run_times": ["r²SCAN and HSE06 on the channel's crystal in our DFT code (8 atoms): 227 s on 16 vCPUs (AMD EPYC).", "melt, quench and vibrations of the glass with PET-MAD, 6 runs (116 atoms): 1,861 to 2,797 s each on 4 vCPUs (AMD EPYC).", "r²SCAN relaxation of the glass in our DFT code, 6 runs (116 atoms): 190 to 754 s each on 16 vCPUs (AMD EPYC, Intel Xeon).", "levels of the glass in our DFT code, once with HSE06 and twice with dielectric-dependent PBE0, 6 runs (116 atoms): 586 to 992 s each on 16 vCPUs (AMD EPYC, Intel Xeon).", "melt and quench of the insulator on the channel with PET-MAD, 10 runs (220 atoms): 720 to 1,123 s each on 16 vCPUs (AMD EPYC, Intel Xeon).", "r²SCAN relaxation of the stack in our DFT code, 10 runs (220 atoms): 225 to 613 s each on 16 vCPUs (Intel Xeon)."]}